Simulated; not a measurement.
{"formula": "BaAg8In4", "space_group": "I4/mmm", "property": "optical response and colour of a metal", "method": {"name": "r²SCAN", "program": "dft", "known_error": "In our tests on 21 metals, its reflectance near 633 nm missed the measured one by 4 percentage points in the median, but by 19 to 28 in copper, TiN and AuAl₂, and in an earlier test by 38 in VN."}, "notes": ["The spectrum is that of independent particles, without local fields or spin–orbit coupling. The free electrons' damping isn't calculated, but taken as 0.1 eV. The transitions between bands are smeared by 0.1 eV, and their lifetimes, which would smooth peaks and dips, are left out.", "A reflectance is a flat surface's at normal incidence, and the colour is that of its mirror reflection in daylight. They and ε are means over polarisations. The film is free-standing and has that mean ε, and the sunlight is AM1.5G. The sphere is far smaller than the wavelength, and a value for a range is a mean over photon energy.", "r²SCAN puts the filled d bands of Ag too high, so any transitions from them begin too low, in a true metal by some tenths of an eV.", "The lowest plasmon is taken as the first energy at which ε₁ rises through zero with an ε₂ under 2, or under 5 if that zero is sharp. The strongest peak of energy loss can lie far higher. Over 8 eV ε₁ often grazes zero, so the plasmon can be many eV wide, and another zero could have counted. Its energy hasn't been tested against measurement."], "values": {"unscreened_plasma_energy_of_free_electrons_eV": 5.52, "least_unscreened_plasma_energy_over_polarisations_eV": 4.77, "polarisation_of_plasmon_and_onset": "along c", "lowest_plasmon_eV": 8.22, "interband_onset_eV": null, "reflectance_percent": {"450 nm": 68, "550 nm": 70, "633 nm": 75, "650 nm": 76}, "permittivity_at_633_nm": {"ε1": -16, "ε2": 13}, "interband_ε2": {"0.5 eV": 50, "0.75 eV": 38, "1 eV": 37, "1.25 eV": 32, "1.5 eV": 28, "2 eV": 12, "3 eV": 6.7, "5 eV": 4.5}, "plasmonic_quality_−ε1/ε2_at_633_nm": 1.2, "colour_CIELAB": {"L*": 87, "a*": 2, "b*": 2, "C*": 3}, "sunlight_absorbed_by_an_opaque_piece_percent": 27, "daylight_through_a_10_nm_film_percent": 30, "width_of_hyperbolic_range_eV": 0.0, "absorption_of_a_small_sphere_in_water_um2_per_um3": {"400 to 700 nm": 19, "700 to 1350 nm": 3.4}, "mean_interband_ε2_from_800_to_2500_nm": 35}, "structure": {"cell": {"a": 9.839, "c": 5.771}, "sites": [["Ba", "2a", 0, 0, 0], ["Ag", "8i", 0.3546, 0, 0], ["Ag", "8j", 0.2749, 0.5, 0], ["In", "8f", 0.25, 0.25, 0.25]], "relaxed_in": "r²SCAN", "starting_structure": "a guess, made by putting other elements into a known structure and scaling its cell"}, "ground_state": {"method": "r²SCAN", "program": "dft", "energy_above_hull_meV_per_atom": 93, "magnetic_order": "none"}, "notes_on_the_results": {"notes": ["The free electrons' plasma energy is 5.52 eV (4.8 across c and 6.8 along c). The plasmon is given for light polarised along c, where the crystal conducts best. With the transitions between bands, the lowest plasmon lies at 8.22 eV, where that polarisation's ε₁ rises through zero and ε₂, with the free electrons' part, is 1.6.", "For light polarised along c, the ε₂ of the transitions between bands is already over 1 at 0.3 eV, the lowest energy that is looked at, so no onset is given. A clear window, in which it stays under 1 just above the plasmon, is looked for only where the plasmon lies under 5 eV.", "At 633 nm, by axis, ε is −13 + 14i across c and −23 + 12i along c. Depending on the polarisation, it reflects 71% across c and 83% along c, a contrast of 13 points by the unrounded values.", "Between 0.5 and 5 eV, a small sphere of it in water absorbs with its most prominent peak at 3.92 eV, where its cross-section for each volume is 107 μm² per μm³ and ε is −3.3 + 3.1i for the polarisation that absorbs most. The sphere's plasmon needs ε₁ near −3.5 and a small ε₂."]}, "run_times": {"this_property": ["r²SCAN single point with independent-particle optics (13 atoms, 256 k-points, 128-point k-mesh for the optics, 194 bands, k·p interpolation between the k-points): 4.5 min on 4 vCPUs (Intel Xeon)."]}}